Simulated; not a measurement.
{"formula": "Na2CeSnI8", "space_group": "P2/m", "property": "plasma frequency and Fermi velocity", "method": {"name": "r²SCAN+rVV10", "program": "The DFT code and BoltzTraP2 26.3.1", "known_error": "In our tests on 28 metals, its plasma frequencies missed the measured ones by 13% in the median and were mostly too high, most of all in the magnets Fe and FeSn, at 1.7 and 2.6 times the measured."}, "notes": ["BoltzTraP2 interpolated the bands from 328 irreducible k-points. The sums over the Fermi surface are at 300 K, without spin–orbit coupling. The plasma frequency is Drude's, unscreened. All electrons are taken to have one mean free path λ, which isn't calculated. Correlations that make electrons heavier are left out.", "These are the figures of the magnetic order that is given, and can change much with that order.", "Where Ce's 4f states lie at the Fermi level, their correlation can make the real velocity and plasma frequency far lower.", "The remaining notes are on the crystal's structure and ground state.", "r²SCAN leaves the 4f electron of trivalent Ce at the Fermi level, which can make an insulator a metal. A partly filled 4f shell has several states in r²SCAN, and a calculation can end in one that is up to 0.1 eV per atom above the lowest.", "Without a U, r²SCAN+rVV10 can turn an insulating oxide or halide with moments into a metal.", "r²SCAN+rVV10 can give a metal moments that are too large, or that the real one lacks, and can choose the wrong order."], "caution": "The crystal's structure or ground state is in some doubt; see the notes after the results.", "values": {"plasma_frequency_eV": 1.17, "rms_fermi_velocity_1e5_m_per_s": 1.47, "resistivity_times_mean_free_path_1e-16_ohm_m2": 81.3, "lowest_plasma_frequency_eV": 0.23, "highest_plasma_frequency_eV": 1.83, "resistivity_times_mean_free_path_along_best_axis_1e-16_ohm_m2": 34.0, "resistivity_times_mean_free_path_along_worst_axis_1e-16_ohm_m2": null, "spin_polarisation_of_current_percent": -21}, "structure": {"cell": {"a": 7.037, "b": 9.209, "c": 7.495, "beta": 92.83}, "sites": [["Na", "2i", 0, 0.2505, 0], ["Ce", "1g", 0.5, 0, 0.5], ["Sn", "1h", 0.5, 0.5, 0.5], ["I", "2m", 0.2496, 0, 0.1567], ["I", "2n", 0.2441, 0.5, 0.1667], ["I", "4o", 0.2585, 0.252, 0.6521]], "relaxed_in": "r²SCAN+rVV10", "starting_structure": "a calculated one from the Alexandria database"}, "ground_state": {"method": "r²SCAN+rVV10", "program": "dft", "energy_above_hull_meV_per_atom": 73, "magnetic_order": "ferromagnetic", "kind_of_order_is_decided_in_this_method": false}, "notes_on_the_results": {"notes": ["The plasma frequency is 1.83 eV along [101], 0.82 along b and 0.23 at 4° from [10−1], with a root mean square of 1.17.", "The resistivity times λ is 34.0 × 10⁻¹⁶ Ω m² along [101], 150 along b and 1200 at 4° from [10−1], with a harmonic mean of 81.3. A product of over 999 isn't given as a value, since it is only rough, and the k-mesh's noise can make it far too low.", "The mean plasma frequency is 0.73 eV for the majority spin and 0.91 eV for the minority spin, which add in squares. In these sums the two spins have 0.82 and 0.15 states per eV and atom, with root-mean-square velocities of 1.00 and 2.90 × 10⁵ m/s. With one relaxation time, the current's spin polarisation is 21%, in favour of the minority spin.", "The remaining notes are on the crystal's structure and ground state.", "The magnetic order is undecided, since the lowest states are too close to rank with confidence.", "The ground state's Fermi level lies about 0.3 eV below a gap of about 0.6 eV, with 1 hole between them for every 12 atoms."]}, "run_times": {"this_property": ["r²SCAN+rVV10 single point with band energies, 5 runs (12 atoms, 250 k-points, spin-polarised): from 4.7 min (bands at 129 k-points) to 6.4 min (bands at 328 k-points) on 16 vCPUs (Intel Xeon), summing to 27 min.", "BoltzTraP2, band interpolation and Boltzmann transport, 3 runs (12 atoms, 3 bands): from 2 s (129 irreducible k-points) to 3 s (328 irreducible k-points) on 4 vCPUs (AMD EPYC), summing to 8 s.", "Together these used 7.1 vCPU-hours."]}}